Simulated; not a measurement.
{"formula": "LaAuZn2", "space_group": "F-43m", "property": "relaxed structure and formation energy", "method": {"name": "r²SCAN", "program": "dft", "known_error": "On alloys and other crystals with few anions or none in our tests, it missed measured formation enthalpies by 0.05 eV per atom and volumes by 1.5% on average. Its competing phases and elements may have used any of our builds. Put on one zero, their energies agreed within 0.13 meV per atom in nine of ten, but about one magnetic run in fifty ended in another state."}, "notes": ["A learned potential took the relaxation's first steps, and DFT finished it. No distortion of lower symmetry was looked for, except any that an order of spins or orbitals brings, so the crystal may be unstable against one.", "The values with spin–orbit coupling rest on a further run, with no atom moved. All the others leave it out.", "The hull is built from a list of measured and predicted phases of these elements, in the same method. Most of those were relaxed by a learned potential and then loosely by DFT, which in a few left the potential's cell as it was.", "In our tests the cohesive energies of 22 transition metals missed by 0.4 eV per atom on average, and a compound carries its elements' errors in proportion.", "The states at the Fermi level are averaged over about 0.1 eV.", "A label such as Zn1 counts that element's sites, in the structure's order.", "The formation energy is relative to double hcp La, fcc Au and hcp Zn."], "caution": "Some of these results are doubtful; see the notes after them.", "values": {"formation_energy_eV_per_atom": -0.427, "energy_above_hull_meV_per_atom": 168, "cohesive_energy_eV_per_atom": 3.0, "band_gap_eV": 0.0, "states_at_fermi_level_per_eV_per_atom": 0.43, "unenhanced_sommerfeld_coefficient_mJ_per_K2_per_mol_of_atoms": 1.02, "density_g_per_cm3": 9.2, "volume_Å3_per_atom": 21.06, "magnetic_order": "none", "formation_energy_with_spin_orbit_eV_per_atom": -0.432, "band_gap_with_spin_orbit_eV": 0.0, "states_at_fermi_level_with_spin_orbit_per_eV_per_atom": 0.42, "dimensions_of_bonding": 3, "is_polar": false, "nearest_neighbours_Å": {"Au–Zn": 3.01, "La–Au": 3.01, "La–Zn": 3.01}, "neighbours": {"La": "4 Au at 3.01 Å and 10 Zn (4 at 3.01 and 6 at 3.48 Å)", "Au": "4 La at 3.01 Å and 10 Zn (4 at 3.01 and 6 at 3.48 Å)", "Zn1": "4 Au at 3.01 Å, 4 Zn at 3.01 Å and 6 La at 3.48 Å", "Zn2": "4 La at 3.01 Å, 4 Zn at 3.01 Å and 6 Au at 3.48 Å"}, "lowest_mixture_of_other_formulas": [{"formula": "La3Au4Zn2", "space_group": "C2/m", "share_of_atoms": 0.422, "formation_energy_eV_per_atom": -0.798, "structure_is_from": "OQMD"}, {"formula": "La3Zn22", "space_group": "I4_1/amd", "share_of_atoms": 0.391, "formation_energy_eV_per_atom": -0.314, "structure_is_from": "the Materials Project"}, {"formula": "LaAuZn", "space_group": "Pnma", "share_of_atoms": 0.188, "formation_energy_eV_per_atom": -0.725, "structure_is_by_analogy": true}], "energy_above_that_mixture_meV_per_atom": 168}, "structure": {"cell": {"a": 6.958}, "sites": [["La", "4a", 0, 0, 0], ["Au", "4c", 0.25, 0.25, 0.25], ["Zn", "4b", 0.5, 0.5, 0.5], ["Zn", "4d", 0.75, 0.75, 0.75]], "relaxed_in": "r²SCAN", "before_relaxation": {"source": "a guess, made by putting other elements into a known structure and scaling its cell", "space_group": "F-43m", "cell": {"a": 6.933}, "sites": [["La", "4a", 0, 0, 0], ["Au", "4c", 0.25, 0.25, 0.25], ["Zn", "4b", 0.5, 0.5, 0.5], ["Zn", "4d", 0.75, 0.75, 0.75]]}}, "notes_on_the_results": {"notes": ["In a separate calculation of its elastic constants at 0 K, a strain lowered the structure's energy, so it came out mechanically unstable. These values are for it undistorted.", "Another structure of this formula, one from Alexandria in space group Cmcm, lies 149 meV per atom below the crystal. That structure has a formation energy of −0.576 eV per atom and 20.5 Å³ per atom, and is listed with 8 atoms in its primitive cell. On its own mesh of k-points, that structure's gap is zero in r²SCAN.", "No lower state came from starting with parallel or opposed spins."]}, "run_times": {"relaxation_and_ground_state": ["The learned potential PET-MAD, first guess at the structure, which DFT may not use (4 atoms): 11 s on 4 vCPUs (AMD EPYC).", "r²SCAN single point, 9 runs: from 5 s (4 atoms, 7×7×7 k-mesh, light settings) to 32 s (8 atoms, 256 k-points, spin-polarised, light settings) on 4 vCPUs (Intel Xeon), summing to 1.9 min.", "r²SCAN relaxation, 2 runs (4 atoms, 4 steps): 11 s (432 k-points) and 57 s (14×14×14 k-mesh) on 4 vCPUs (Intel Xeon).", "r²SCAN single point with band energies (4 atoms, 8×8×8 k-mesh, bands at 108 k-points): 11 s on 4 vCPUs (Intel Xeon).", "r²SCAN single point with density of states (4 atoms, 12×12×12 k-mesh): 10 s on 4 vCPUs (Intel Xeon).", "r²SCAN+SOC single point with density of states (4 atoms, 12×12×12 k-mesh): 16 s on 16 vCPUs (Intel Xeon).", "Together these used 18 vCPU-minutes."]}}